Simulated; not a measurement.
{"film": "amorphous Ga–Zn oxide (Ga:Zn = 1:2)", "defect": "one added Cl", "series": "Added Cl atoms in amorphous Ga–Zn oxide (Ga:Zn = 1:2), from site to site", "method": "Plane-wave PAW DFT in our DFT code, at the one k-point (¼, ¼, ¼) and at the film's own fixed lattice. r²SCAN found the structures, with the middle of a smooth cutoff at 330 eV in the searches and then at 540 eV. HSE06, DD-PBE0 and HISS are single points at those structures, at 510 eV. DD-PBE0 has 1/ε∞ = 0.302 of exact exchange, by the film's calculated ε∞, and HISS is a double range-separated hybrid. An even number of electrons was relaxed without spin, and then tested for a lower magnetic state in r²SCAN, but not in the hybrids. \"HSE06, relaxed\" is no single point, but has each structure converged again in HSE06. At each charge DFT relaxed starting structures about the site. Where a first round of those gave a form of the wanted sort, with an even number of electrons, a learned potential proposed more. The lowest form of that sort was taken, which needn't be the lowest in the cell. Where hops were searched, it then settled, step by step, into any lower minimum that it reaches with its charge kept, either over less than 0.2 eV or, if that minimum is no hop away, by a way no higher than its lowest hop. The film wasn't annealed about it. Only the ion Cl⁻ was searched, between the film's atoms or in the place of an O that it pushes out. The first starts lay within about 3.5 Å of the chosen O, and were followed wherever they relaxed to. A formation energy has the Fermi level at the same method's conduction edge, counts Cl from ½Cl₂ at rest, and has Kumagai and Oba's correction for a charge's images. The edges are from a 2×2×2 mesh through Γ. Electrons that spread over more than a quarter of the atoms are the band's, and give no value. Atoms' charges and spins, lengths and harmonic wavenumbers are r²SCAN's, the last with all but the defect's own atoms held. A free energy adds the ideal gases, those atoms' modes and an O₂'s spin states, less the chosen O's three modes for each O of the film that those atoms include or replace, and no other change in the film's vibrations or edges. To see whether the glass itself had relaxed, each of r²SCAN's forms was undone and relaxed, which can miss a gain. A form one hop away wasn't, and may include one. It's the end of a hop that was recorded, and others may end lower. In, Ga and Zn count as bonded to O, F or N within 2.65, 2.35 and 2.5 Å, and to Cl within 0.35 more. Two anions are bonded within 2.1 Å, or 2.3 with Cl. A metal's count of O leaves out an added O₂. Its bond to O is broken or made if it passes that length by 0.15 Å on both sides. Coordinates are in Å from the middle of the defect's anions, or from the O that has most of a lone hole, as are a form's distances to the chosen site and to other forms. The film's change leaves out any atom that is added or taken out, with its bonds.", "film's_making": "The film is modelled by 7 cubic, periodic and stoichiometric cells of 156 atoms, with no surface and no hydrogen of their own. A learned potential cooled each from a melt, at 30 K/ps from 1,900 to 700 K, at no pressure. Most compositions were cooled more slowly, but those like this one then tend to crystallise. 1 more of this film's cells was dropped for beginning to crystallise. r²SCAN relaxed the cells to zero pressure, though a cube keeps a shear stress of about 1 GPa, and aged them: it put a vacancy (neutral, and +2) or a proton at each O, or a hydride beside each metal atom, relaxed, undid that and relaxed again, and kept any form that was over 0.04 eV lower with no O–O or metal–metal bond. A wider search can still find lower ones. A sputtered or ALD film isn't made so, and its structure may differ.", "known_errors": "At 30 sites of ten such defects in three compositions, r²SCAN's search was repeated with up to twice the starts and other random shakes. Of their 55 forms, 51 kept their energy within 0.05 eV. The other four differed by 0.3 to 0.5 eV (20 to 35% of r²SCAN's mean gap), two each way, so a search can miss a lower form. In cells four times as large, relaxed again in r²SCAN at the lower cutoff and with no new search, 55 formation energies moved by 0.13 eV, and 39 levels by 0.12 (root mean squares; both about 9% of that gap). Those of charged added O, of two holes and of two trapped electrons moved by up to 0.5. At the same structures, 16 r²SCAN levels differed in VASP by 0.04 eV, and 47 formation energies by 0.08 (root mean squares; 3 and 6% of that gap).", "lab_check": "No energy or level of this defect in an amorphous film was compared with a measurement, so those and their trends with composition are unchecked. In crystals, the enthalpies of making ZnCl₂, GaCl₃ and InCl₃ from their metals' oxides and Cl₂, with O₂ given off, were compared with measured ones, at 298 K and with r²SCAN's harmonic modes. HSE06's were 0.06 eV off for each Cl (a root mean square; 25% of these small enthalpies), within our bar of 0.2 eV, r²SCAN's 28%, DD-PBE0's 24% and HISS's 9%. HSE06's changes between metals were off by 12% of the measured changes, within our bar of 50%. None has dispersion, which would lower these open crystals, so errors may cancel there. HSE06's gap of amorphous InGaZnO₄ is 21% under measured ones, and DD-PBE0's and HISS's are 8 to 9% over.", "cell": {"atoms": "Ga24 Zn48 O84", "side_Å": 12.61, "film's_density_g/cm³": 5.14}, "site": "cell 3, site 113, an O that was chosen at random, apart from its cell's others", "cell's_gap_eV": {"r²SCAN": 1.33, "HSE06": 2.56, "DD-PBE0": 3.78, "HISS": 3.45, "HSE06, relaxed": 2.59}, "calculated_static_permittivity_in_the_correction": 10.6, "charges": [{"charge": "−1", "starting_structures": "45", "it_is": "a chloride ion", "its_anions": [{"atom": "Cl", "its_metals_(and_how_many_O_each_has)": "Ga at 2.44 Å (4 O), Zn at 2.77 Å (3 O)", "Bader_charge_e": -0.71}], "from_the_chosen_site_Å": 5.32, "film's_change": {"furthest_move": "O by 0.54 Å", "move_over_0.5_Å": "1 O", "bonds_broken": "2 Zn–O"}, "atoms_within_3.5_Å_xyz": "Cl 0.00 0.00 0.00; Ga 0.77 -1.15 2.01; Zn -1.17 2.28 -1.04; Ga 2.96 0.28 0.14; O 2.32 -0.14 1.88; Zn -3.02 -0.15 -0.36; O -2.40 1.08 -1.63; Zn -1.17 -2.84 0.51; O -0.66 -0.51 3.01; O 0.75 -2.81 1.17; O -2.61 -1.56 0.99; O 2.82 -0.37 -1.56; O 0.20 3.23 -0.27; O -0.86 -3.07 -1.32", "its_own_atoms'_wavenumbers_cm⁻¹": [222, 144, 114], "formation_energy_eV": {"r²SCAN": -1.44, "HSE06": -1.35, "DD-PBE0": -1.92, "HISS": -1.87, "HSE06, relaxed": -1.39}, "of_which_the_images'_correction_in_r²SCAN_eV": 0.15, "to_add_for_a_free_energy_eV": {"against": "1 bar of Cl₂", "100 °C": 0.32}}], "note_on_the_runs": "A run of rough relaxations has up to four, with the time of all and the steps of the longest.", "run_times": ["rough r²SCAN relaxations of a search, in our DFT code, 14 runs (156 to 157 atoms): 56 to 989 s each on 4 vCPUs (AMD EPYC, Intel Xeon).", "relaxations with a learned potential, and not DFT (157 atoms): 6 s on one shared H100.", "r²SCAN relaxation and single point, in our DFT code, 2 runs (156 to 157 atoms): 152 to 153 s each on 8 vCPUs (AMD EPYC).", "single points in HSE06, DD-PBE0, HISS, with the search for lower states, in our DFT code, 2 runs (156 to 157 atoms): 37 to 38 s each on one H100.", "HSE06 relaxation and single point, in our DFT code, 2 runs (156 to 157 atoms): 22 to 29 s each on one H100.", "r²SCAN force constants by finite differences, in our DFT code, 2 runs (156 to 157 atoms): 310 to 423 s each on 8 vCPUs (Intel Xeon).", "the molecule Cl₂ in each method, with its modes, in our DFT code (2 atoms): 122 s on 8 vCPUs (AMD EPYC).", "single points in r²SCAN, HSE06, DD-PBE0, HISS, with the search for lower states, in our DFT code (156 atoms): 112 s on one H100.", "single points in HSE06, with the search for lower states, in our DFT code (156 atoms): 38 s on one H100."]}